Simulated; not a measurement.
{"series": "X–H + H′₂ → X–H′ + HH′ (X is the site's own atom), at the dangling bond that H164 leaves in a stack of Si₃N₄ on the polar faces of Al₀.₂₅Ga₀.₇₅N, and in stacks of the same bonding, by the channel's share of Al", "what_changes": "the channel's share of Al", "about": "These values are gathered from the members' own records, and the series may have further members that aren't given here. A pair of members is compared in the methods that have both. The methods disagree on it if two put it in opposite orders, each by more than any stated margin, and it's otherwise too close to tell if one is within that margin. Signs are counted likewise. A percentage is null where the mean size is within the margin. Agreement between methods doesn't show that they're right.", "quantities": [{"quantity": "the barrier from the start, in eV", "methods_and_checks": ["Plane-wave PAW DFT, with waves that fade out about a cutoff of 510 eV and end at 561, the one k-point (¼, ¼, ¼) and 0.01 eV of Gaussian smearing. A learned potential proposed each route, and r²SCAN and HSE06 each relaxed its ends and its elastic band, unless a member's note says otherwise. The other hybrids are single points on HSE06's path, and the other functionals on r²SCAN's. Each member has its own lowest route, so the partner atoms can differ, as well as what the series changes. A route has a start and an end. Each is this route's own local minimum, with the reactants or the products side by side, and their lowest form can lie well under it. Against 10 measured activation energies of H₂'s reaction with dangling bonds and of the H's loss, with zero-point terms, HSE06 was 0.35 eV off on average (16% of their size). That missed our marks, but beat predicting no change between like cases. The others' mean misses were: HISS 0.36 eV (17%), r²SCAN 0.39 eV (18%). At the Si and Ge of a channel, its barriers counted from H₂ in the gas were on average 0.33 eV too low (21%), and its energies to free an H atom 0.48 eV too high (18%). Some of the measured barriers count from H₂ dissolved in the oxide, which could move that first error by 0.1 eV (6%) either way. Those are all in Si, SiGe, SiC or SiO₂, and no other material's, passivant's or step's energy was checked."], "members": [{"member": "0%: a dangling bond on N, backed by three Ga, with GaN", "note": "In HSE06 the path passes a well of at least 0.36 eV, so it is more than one step, and only one of its tops was climbed. In r²SCAN the path passes a well of at least 0.42 eV, so it is more than one step, and only one of its tops was climbed.", "HSE06": 1.91, "HISS": 2.2, "r²SCAN": 1.76, "r²SCAN+rVV10": 1.74, "RPBE": 1.47}, {"member": "25%: a dangling bond on N, backed by two Ga and one Al, with Al₀.₂₅Ga₀.₇₅N", "note": "In HSE06 the path passes a well of at least 0.25 eV, so it is more than one step, and only one of its tops was climbed. In r²SCAN the path passes a well of at least 0.30 eV, so it is more than one step, and only one of its tops was climbed.", "HSE06": 1.92, "HISS": 2.19, "r²SCAN": 1.78, "r²SCAN+rVV10": 1.75, "RPBE": 1.5}], "agreement": {"margin": 0.05, "all methods": {"on_each_member's_sign": {"agree": 2, "disagree": 0}, "on_each_pair's_order": {"agree": 0, "disagree": 0, "too_close_to_tell": 1}}, "HISS against HSE06": {"on_each_member's_sign": {"agree": 2, "disagree": 0}, "on_each_pair's_order": {"agree": 0, "disagree": 0, "too_close_to_tell": 1}, "mean_difference": 0.28, "mean_absolute_difference_as_percent_of_the_mean_size": 14.6, "mean_absolute_difference_in_changes_between_members_as_percent_of_their_mean_size": null}, "r²SCAN against HSE06": {"on_each_member's_sign": {"agree": 2, "disagree": 0}, "on_each_pair's_order": {"agree": 0, "disagree": 0, "too_close_to_tell": 1}, "mean_difference": -0.145, "mean_absolute_difference_as_percent_of_the_mean_size": 7.6, "mean_absolute_difference_in_changes_between_members_as_percent_of_their_mean_size": null}, "r²SCAN+rVV10 against HSE06": {"on_each_member's_sign": {"agree": 2, "disagree": 0}, "on_each_pair's_order": {"agree": 0, "disagree": 0, "too_close_to_tell": 1}, "mean_difference": -0.17, "mean_absolute_difference_as_percent_of_the_mean_size": 8.9, "mean_absolute_difference_in_changes_between_members_as_percent_of_their_mean_size": null}, "RPBE against HSE06": {"on_each_member's_sign": {"agree": 2, "disagree": 0}, "on_each_pair's_order": {"agree": 0, "disagree": 0, "too_close_to_tell": 1}, "mean_difference": -0.43, "mean_absolute_difference_as_percent_of_the_mean_size": 22.5, "mean_absolute_difference_in_changes_between_members_as_percent_of_their_mean_size": null}}}, {"quantity": "the reverse barrier, in eV", "methods_and_checks": ["Plane-wave PAW DFT, with waves that fade out about a cutoff of 510 eV and end at 561, the one k-point (¼, ¼, ¼) and 0.01 eV of Gaussian smearing. A learned potential proposed each route, and r²SCAN and HSE06 each relaxed its ends and its elastic band, unless a member's note says otherwise. The other hybrids are single points on HSE06's path, and the other functionals on r²SCAN's. Each member has its own lowest route, so the partner atoms can differ, as well as what the series changes. A route has a start and an end. Each is this route's own local minimum, with the reactants or the products side by side, and their lowest form can lie well under it. Against 10 measured activation energies of H₂'s reaction with dangling bonds and of the H's loss, with zero-point terms, HSE06 was 0.35 eV off on average (16% of their size). That missed our marks, but beat predicting no change between like cases. The others' mean misses were: HISS 0.36 eV (17%), r²SCAN 0.39 eV (18%). At the Si and Ge of a channel, its barriers counted from H₂ in the gas were on average 0.33 eV too low (21%), and its energies to free an H atom 0.48 eV too high (18%). Some of the measured barriers count from H₂ dissolved in the oxide, which could move that first error by 0.1 eV (6%) either way. Those are all in Si, SiGe, SiC or SiO₂, and no other material's, passivant's or step's energy was checked."], "members": [{"member": "0%: a dangling bond on N, backed by three Ga, with GaN", "note": "In HSE06 the path passes a well of at least 0.36 eV, so it is more than one step, and only one of its tops was climbed. In r²SCAN the path passes a well of at least 0.42 eV, so it is more than one step, and only one of its tops was climbed.", "HSE06": 1.91, "HISS": 2.2, "r²SCAN": 1.76, "r²SCAN+rVV10": 1.74, "RPBE": 1.47}, {"member": "25%: a dangling bond on N, backed by two Ga and one Al, with Al₀.₂₅Ga₀.₇₅N", "note": "In HSE06 the path passes a well of at least 0.25 eV, so it is more than one step, and only one of its tops was climbed. In r²SCAN the path passes a well of at least 0.30 eV, so it is more than one step, and only one of its tops was climbed.", "HSE06": 1.92, "HISS": 2.19, "r²SCAN": 1.78, "r²SCAN+rVV10": 1.75, "RPBE": 1.5}], "agreement": {"margin": 0.05, "all methods": {"on_each_member's_sign": {"agree": 2, "disagree": 0}, "on_each_pair's_order": {"agree": 0, "disagree": 0, "too_close_to_tell": 1}}, "HISS against HSE06": {"on_each_member's_sign": {"agree": 2, "disagree": 0}, "on_each_pair's_order": {"agree": 0, "disagree": 0, "too_close_to_tell": 1}, "mean_difference": 0.28, "mean_absolute_difference_as_percent_of_the_mean_size": 14.6, "mean_absolute_difference_in_changes_between_members_as_percent_of_their_mean_size": null}, "r²SCAN against HSE06": {"on_each_member's_sign": {"agree": 2, "disagree": 0}, "on_each_pair's_order": {"agree": 0, "disagree": 0, "too_close_to_tell": 1}, "mean_difference": -0.145, "mean_absolute_difference_as_percent_of_the_mean_size": 7.6, "mean_absolute_difference_in_changes_between_members_as_percent_of_their_mean_size": null}, "r²SCAN+rVV10 against HSE06": {"on_each_member's_sign": {"agree": 2, "disagree": 0}, "on_each_pair's_order": {"agree": 0, "disagree": 0, "too_close_to_tell": 1}, "mean_difference": -0.17, "mean_absolute_difference_as_percent_of_the_mean_size": 8.9, "mean_absolute_difference_in_changes_between_members_as_percent_of_their_mean_size": null}, "RPBE against HSE06": {"on_each_member's_sign": {"agree": 2, "disagree": 0}, "on_each_pair's_order": {"agree": 0, "disagree": 0, "too_close_to_tell": 1}, "mean_difference": -0.43, "mean_absolute_difference_as_percent_of_the_mean_size": 22.5, "mean_absolute_difference_in_changes_between_members_as_percent_of_their_mean_size": null}}}, {"quantity": "the reaction energy, in eV", "methods_and_checks": ["Plane-wave PAW DFT, with waves that fade out about a cutoff of 510 eV and end at 561, the one k-point (¼, ¼, ¼) and 0.01 eV of Gaussian smearing. A learned potential proposed each route, and r²SCAN and HSE06 each relaxed its ends and its elastic band, unless a member's note says otherwise. The other hybrids are single points on HSE06's path, and the other functionals on r²SCAN's. Each member has its own lowest route, so the partner atoms can differ, as well as what the series changes. A route has a start and an end. Each is this route's own local minimum, with the reactants or the products side by side, and their lowest form can lie well under it. Against 10 measured activation energies of H₂'s reaction with dangling bonds and of the H's loss, with zero-point terms, HSE06 was 0.35 eV off on average (16% of their size). That missed our marks, but beat predicting no change between like cases. The others' mean misses were: HISS 0.36 eV (17%), r²SCAN 0.39 eV (18%). At the Si and Ge of a channel, its barriers counted from H₂ in the gas were on average 0.33 eV too low (21%), and its energies to free an H atom 0.48 eV too high (18%). Some of the measured barriers count from H₂ dissolved in the oxide, which could move that first error by 0.1 eV (6%) either way. Those are all in Si, SiGe, SiC or SiO₂, and no other material's, passivant's or step's energy was checked."], "members": [{"member": "0%: a dangling bond on N, backed by three Ga, with GaN", "note": "In HSE06 the path passes a well of at least 0.36 eV, so it is more than one step, and only one of its tops was climbed. In r²SCAN the path passes a well of at least 0.42 eV, so it is more than one step, and only one of its tops was climbed.", "HSE06": 0.0, "HISS": 0.0, "r²SCAN": 0.0, "r²SCAN+rVV10": 0.0, "RPBE": 0.0}, {"member": "25%: a dangling bond on N, backed by two Ga and one Al, with Al₀.₂₅Ga₀.₇₅N", "note": "In HSE06 the path passes a well of at least 0.25 eV, so it is more than one step, and only one of its tops was climbed. In r²SCAN the path passes a well of at least 0.30 eV, so it is more than one step, and only one of its tops was climbed.", "HSE06": 0.0, "HISS": 0.0, "r²SCAN": 0.0, "r²SCAN+rVV10": 0.0, "RPBE": 0.0}], "agreement": {"margin": 0.05, "all methods": {"on_each_member's_sign": {"agree": 0, "disagree": 0, "too_close_to_tell": 2}, "on_each_pair's_order": {"agree": 0, "disagree": 0, "too_close_to_tell": 1}}, "HISS against HSE06": {"on_each_member's_sign": {"agree": 0, "disagree": 0, "too_close_to_tell": 2}, "on_each_pair's_order": {"agree": 0, "disagree": 0, "too_close_to_tell": 1}, "mean_difference": 0.0, "mean_absolute_difference_as_percent_of_the_mean_size": null, "mean_absolute_difference_in_changes_between_members_as_percent_of_their_mean_size": null}, "r²SCAN against HSE06": {"on_each_member's_sign": {"agree": 0, "disagree": 0, "too_close_to_tell": 2}, "on_each_pair's_order": {"agree": 0, "disagree": 0, "too_close_to_tell": 1}, "mean_difference": 0.0, "mean_absolute_difference_as_percent_of_the_mean_size": null, "mean_absolute_difference_in_changes_between_members_as_percent_of_their_mean_size": null}, "r²SCAN+rVV10 against HSE06": {"on_each_member's_sign": {"agree": 0, "disagree": 0, "too_close_to_tell": 2}, "on_each_pair's_order": {"agree": 0, "disagree": 0, "too_close_to_tell": 1}, "mean_difference": 0.0, "mean_absolute_difference_as_percent_of_the_mean_size": null, "mean_absolute_difference_in_changes_between_members_as_percent_of_their_mean_size": null}, "RPBE against HSE06": {"on_each_member's_sign": {"agree": 0, "disagree": 0, "too_close_to_tell": 2}, "on_each_pair's_order": {"agree": 0, "disagree": 0, "too_close_to_tell": 1}, "mean_difference": 0.0, "mean_absolute_difference_as_percent_of_the_mean_size": null, "mean_absolute_difference_in_changes_between_members_as_percent_of_their_mean_size": null}}}, {"quantity": "the top's height over the separated reactants, with the site neutral, any molecule in the gas and any carrier at the band edge of the material that each member names, in eV", "methods_and_checks": ["Plane-wave PAW DFT, with waves that fade out about a cutoff of 510 eV and end at 561, the one k-point (¼, ¼, ¼) and 0.01 eV of Gaussian smearing. A learned potential proposed each route, and r²SCAN and HSE06 each relaxed its ends and its elastic band, unless a member's note says otherwise. The other hybrids are single points on HSE06's path, and the other functionals on r²SCAN's. Each member has its own lowest route, so the partner atoms can differ, as well as what the series changes. A route has a start and an end. Each is this route's own local minimum, with the reactants or the products side by side, and their lowest form can lie well under it. Against 10 measured activation energies of H₂'s reaction with dangling bonds and of the H's loss, with zero-point terms, HSE06 was 0.35 eV off on average (16% of their size). That missed our marks, but beat predicting no change between like cases. The others' mean misses were: HISS 0.36 eV (17%), r²SCAN 0.39 eV (18%). At the Si and Ge of a channel, its barriers counted from H₂ in the gas were on average 0.33 eV too low (21%), and its energies to free an H atom 0.48 eV too high (18%). Some of the measured barriers count from H₂ dissolved in the oxide, which could move that first error by 0.1 eV (6%) either way. Those are all in Si, SiGe, SiC or SiO₂, and no other material's, passivant's or step's energy was checked."], "members": [{"member": "0%: a dangling bond on N, backed by three Ga, with GaN", "note": "In HSE06 the path passes a well of at least 0.36 eV, so it is more than one step, and only one of its tops was climbed. In r²SCAN the path passes a well of at least 0.42 eV, so it is more than one step, and only one of its tops was climbed.", "HSE06": 2.12, "HISS": 2.34, "r²SCAN": 1.89, "r²SCAN+rVV10": 1.74, "RPBE": 1.99}, {"member": "25%: a dangling bond on N, backed by two Ga and one Al, with Al₀.₂₅Ga₀.₇₅N", "note": "In HSE06 the path passes a well of at least 0.25 eV, so it is more than one step, and only one of its tops was climbed. In r²SCAN the path passes a well of at least 0.30 eV, so it is more than one step, and only one of its tops was climbed.", "HSE06": 2.13, "HISS": 2.34, "r²SCAN": 1.92, "r²SCAN+rVV10": 1.77, "RPBE": 2.01}], "agreement": {"margin": 0.05, "all methods": {"on_each_member's_sign": {"agree": 2, "disagree": 0}, "on_each_pair's_order": {"agree": 0, "disagree": 0, "too_close_to_tell": 1}}, "HISS against HSE06": {"on_each_member's_sign": {"agree": 2, "disagree": 0}, "on_each_pair's_order": {"agree": 0, "disagree": 0, "too_close_to_tell": 1}, "mean_difference": 0.215, "mean_absolute_difference_as_percent_of_the_mean_size": 10.1, "mean_absolute_difference_in_changes_between_members_as_percent_of_their_mean_size": null}, "r²SCAN against HSE06": {"on_each_member's_sign": {"agree": 2, "disagree": 0}, "on_each_pair's_order": {"agree": 0, "disagree": 0, "too_close_to_tell": 1}, "mean_difference": -0.22, "mean_absolute_difference_as_percent_of_the_mean_size": 10.4, "mean_absolute_difference_in_changes_between_members_as_percent_of_their_mean_size": null}, "r²SCAN+rVV10 against HSE06": {"on_each_member's_sign": {"agree": 2, "disagree": 0}, "on_each_pair's_order": {"agree": 0, "disagree": 0, "too_close_to_tell": 1}, "mean_difference": -0.37, "mean_absolute_difference_as_percent_of_the_mean_size": 17.4, "mean_absolute_difference_in_changes_between_members_as_percent_of_their_mean_size": null}, "RPBE against HSE06": {"on_each_member's_sign": {"agree": 2, "disagree": 0}, "on_each_pair's_order": {"agree": 0, "disagree": 0, "too_close_to_tell": 1}, "mean_difference": -0.125, "mean_absolute_difference_as_percent_of_the_mean_size": 5.9, "mean_absolute_difference_in_changes_between_members_as_percent_of_their_mean_size": null}}}]}